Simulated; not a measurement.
{"formula": "Zr6RuAl2", "space_group": "P-62m", "property": "Mössbauer parameters", "of": {"nucleus": "99Ru"}, "method": {"name": "r²SCAN", "program": "dft", "known_error": "In our tests its isomer shifts missed 11 measured ones by 0.06 mm/s on average, of a range of 1.9."}, "notes": ["The parameters are for atoms at rest. Velocities are for the γ ray of 89.4 keV. The coupling is eQVzz, for the excited level's tabulated quadrupole moment Q of +231 mb (Stone, IAEA, INDC(NDS)-0833, 2021).", "The isomer shift is against Ru metal, from the density at the nucleus by a straight line that is fitted to the measured shifts of 11 sites. Four of those are complex ions, which we calculated in salts of our own choice. We haven't compared this nucleus's calculated couplings with measured ones."], "values": {"sites": {"Ru": {"isomer_shift_mm_per_s": 0.2, "quadrupole_coupling_mm_per_s": 1.12, "Vzz_1e21_V_per_m2": 14.4, "asymmetry": 0, "Vzz_axis": "along c"}}}, "structure": {"cell": {"a": 8.014, "c": 3.342}, "sites": [["Zr", "3f", 0.4005, 0, 0], ["Zr", "3g", 0.7415, 0, 0.5], ["Ru", "1a", 0, 0, 0], ["Al", "2d", "1/3", "2/3", 0.5]], "relaxed_in": "r²SCAN", "starting_structure": "a calculated one from the Alexandria database"}, "ground_state": {"method": "r²SCAN", "program": "dft", "energy_above_hull_meV_per_atom": 35, "magnetic_order": "none"}, "notes_on_the_results": {"notes": ["By Löwdin's projections, Ru's d orbitals hold 7.43 electrons, and dxy + dx²−y² − (dxz + dyz)/2 − dz² is 0.00, with z along the axis of Vzz. These counts move charge from anions to cations, so they compare only between sites with like neighbours, and to about 0.03 electron. A positive imbalance makes Vzz more positive, but uneven p orbitals, which aren't counted, often outweigh it."]}, "run_times": {"this_property": ["r²SCAN single point with electric field gradients (9 atoms, 2,400 k-points): 16 s on 16 vCPUs (AMD EPYC).", "r²SCAN single point with electric field gradients (9 atoms, 1,216 k-points): 30 s on 4 vCPUs (AMD EPYC).", "r²SCAN single point (9 atoms, 540 k-points): 22 s on 4 vCPUs (AMD EPYC).", "Together these used 7.7 vCPU-minutes."]}}